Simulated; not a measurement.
{"formula": "Al4C3", "space_group": "R-3m", "property": "band gap under pressure", "method": {"name": "r²SCAN, from cells of slightly less and more volume with the shape and atoms relaxed, at 0 K", "program": "dft", "known_error": "In our tests of r²SCAN on nine mostly stiff crystals without moments, the gap's dE/d ln V was on average 1.0 eV from the measured one and its dE/dP 7 meV per GPa, though a soft crystal's error per GPa can be many times that."}, "notes": ["The remaining notes are on the crystal's structure and ground state.", "The gap in r²SCAN is typically 20 to 30% too narrow, by our tests."], "caution": "Some of these results are doubtful; see the notes after them.", "values": {"gap_slope_with_pressure_meV_per_GPa": -1.5, "gap_slope_with_log_volume_eV": 0.26, "least_direct_gap_slope_with_log_volume_eV": 0.17, "hydrostatic_bulk_modulus_GPa": 171}, "measured": ["Measured: bulk modulus 233 GPa."], "structure": {"cell": {"a": 3.337, "c": 24.948}, "sites": [["Al", "6c", 0, 0, 0.1301], ["Al", "6c", 0, 0, 0.2935], ["C", "3a", 0, 0, 0], ["C", "6c", 0, 0, 0.2168]], "relaxed_in": "r²SCAN", "starting_structure": "a measured one from the Crystallography Open Database"}, "ground_state": {"method": "r²SCAN", "program": "dft", "energy_above_hull_meV_per_atom": 0, "band_gap_eV": 1.7, "magnetic_order": "none"}, "notes_on_the_results": {"notes": ["With 2% less and more volume (steps of 0.02 in ln V), and the shape and atoms relaxed, the pressure changes by +3.56 and −3.29 GPa, which is a bulk modulus of 171 GPa. Each 1% of volume changes a by 0.33% and c by 0.35%.", "The r²SCAN gap changes by −5 meV when squeezed and by +5 meV when stretched, so dE/d ln V is 0.26 eV and dE/dP is −1.5 meV per GPa.", "The least direct gap changes by −3 meV when squeezed and by +3 meV when stretched, so its dE/d ln V is 0.17 eV and its dE/dP is −1.0 meV per GPa.", "A slope of under 1 eV in the volume is within the method's error, so even its sign is unsure."]}, "run_times": {"this_property": ["r²SCAN relaxation in a fixed cell, 5 runs (7 atoms, 578 k-points): from 9 s (1 step) to 20 s (5 steps) on 4 vCPUs (AMD EPYC), summing to 68 s.", "r²SCAN single point with band energies, 3 runs (7 atoms, 121 k-points, bands at 57 k-points): 2 s each on 4 vCPUs (AMD EPYC), summing to 6 s.", "Together these used 4.9 vCPU-minutes."]}}